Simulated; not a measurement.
{"title": "Diffusion of Ru through Ti₂AlN, by Al vacancies", "series": ["Guests in Ti₂AlN, on the Al site", "Ru in conducting nitrides, on a metal's site"], "method": "Plane-wave PAW DFT in our DFT code, in a neutral periodic cell of the ideal crystal, of fixed size, at 0 K, with no zero-point energy or spin–orbit coupling. The learned potential PET-OMat-S 1.0 proposed starting structures, and gives none of the values. r²SCAN relaxed them with quicker settings: a 2×2×2 k-mesh, a smearing of 0.2 eV, coarser grids, larger cores for a host's late metals, and plane waves that fade out around 390 eV. r²SCAN's energies are single points at those structures, on a 6×6×5 mesh (interpolated from a coarser one) with that cutoff at 510 eV and a search for lower electronic and magnetic states, and are extrapolated from a smearing of 0.1 eV to none. PBEsol, RPBE and optB86b-vdW gave single points on the coarse mesh, with spin only where r²SCAN has moments and with those structures stretched to each one's own lattice, and take r²SCAN's correction for the mesh. ", "search": "The potential found 10 forms and tried 51 paths between them. r²SCAN then made 11 relaxations, screened the saddles that could matter by single points, and made 3 climbing-image elastic bands, from bent starts. No saddle's vibrations were calculated. The search allows one vacancy, within 5.9 Å of the guest, and at most one host atom on a wrong site, so it leaves out clusters of vacancies. This is diffusion through the perfect lattice, while in a real film grain boundaries are often much faster.", "definitions": "The migration barrier is the highest saddle of the lowest path found on which the guest can travel without end, over the defect's lowest form. The pair has to travel as a whole, so the vacancy must also get round the guest, or leave it and come back. A binding energy is positive where the two attract. The activation energies are the highest saddle over the lone guest on its site, with and without the cost of making the vacancy, and hold at low temperature while few guests are paired. But where a vacancy costs less than the binding energy, most guests on these sites are paired in equilibrium, so the one with equilibrium vacancies counts from the pair, and equals the migration barrier. Clusters aren't allowed for. A guest that prefers another sort of site has to pay that difference too. A removed host atom joins its own pure element (hexagonal close-packed Ti; face-centred cubic Al; N₂ gas), so energies for different sites aren't for one equilibrium. A relaxation volume is by how much the defect would swell the crystal at a fixed shape (which the bulk modulus also assumes), and directions are on the conventional cell's three axes.", "known_errors": "Against measurements, the main method's activation energies with equilibrium vacancies, taken at a pure element's chemical potential or midway between the two and not at these records' narrower limits, were 51% off on average (2.25 eV, and at worst 101% too high, for Mo in MoSi₂) for 10 cases in TiC, ZrC, NbC, NiAl, MoSi₂, TiSi₂, CoSi₂ and TiN, and 9 were too high. That misses our mark for the values. The other functionals erred alike. The cell's size and the search's limits explain a part. The rest, which wasn't tested, is probably that real samples are off stoichiometry, and diffuse by clusters of defects or along boundaries. So diffusion in a real film may be many decades faster. The barrier wasn't checked apart from the other terms. In tests, a final mesh 1.6 times as dense moved 9 barriers by 0.01 eV on average (0.4% of their size, and 0.03 eV at most), and 21 vacancies' formation energies by 0.03 eV on average (1.4% of their size, and 0.13 eV at most). Cells of twice the size moved 14 barriers by 0.09 eV on average (3.0% of their size, and 0.39 eV at most), and 12 vacancies' formation energies by 0.07 eV on average (2.3% of their size, and 0.29 eV at most). VASP in our DFT code's place moved 7 barriers by 0.01 eV on average (0.3% of their size, and 0.02 eV at most), and 4 vacancies' formation energies by 0.01 eV on average (0.3% of their size, and 0.02 eV at most). The search can miss a lower path or form. Of 53 routes that a test searched again, twice as hard and with other potentials, 4 ended with a saddle or a resting form over 0.1 eV lower, and 2 with one that much higher, by up to 23% of the barrier. Binding energies are less sure in proportion. The denser mesh moved 7 of them by 0.03 eV on average (9% of their size, and 0.06 eV at most), and the larger cells moved 10 by 0.04 eV (10%, and 0.14 eV at most).", "host": {"name": "Ti₂AlN", "structure": "layered MAX phase", "space_group": "P6_3/mmc (194)", "r²SCAN lattice constants, Å": [2.977, 2.977, 13.621], "r²SCAN bulk modulus, GPa": 167, "supercell": "128 sites, at least 11.91 Å from their images", "formation energy, eV per atom": {"r²SCAN": -1.3, "PBEsol": -1.29, "RPBE": -1.07, "optB86b-vdW": -1.28}, "r²SCAN mean Bader charges, e": {"Ti": 1.36, "Al": -0.84, "N": -1.88}}, "values": {"migration barrier, eV": {"r²SCAN": 0.91, "PBEsol": 0.82, "RPBE": 0.78, "optB86b-vdW": 0.79}, "vacancy's formation energy, eV": {"against pure Al": {"r²SCAN": 3.27, "PBEsol": 3.17, "RPBE": 2.94, "optB86b-vdW": 3.13}}, "activation energy with equilibrium vacancies, eV": {"against pure Al": {"r²SCAN": 4.14, "PBEsol": 4.0, "RPBE": 3.73, "optB86b-vdW": 3.93}}, "binding energy of the lowest pair, eV": {"r²SCAN": 0.04, "PBEsol": -0.01, "RPBE": -0.01, "optB86b-vdW": 0.0}, "activation energy at a fixed concentration of vacancies, eV": {"r²SCAN": 0.87, "PBEsol": 0.84, "RPBE": 0.78, "optB86b-vdW": 0.8}, "r²SCAN binding energy of a pair 5.16 Å apart, partly with the quicker settings, eV": 0.04, "the path's highest hop that moves the guest": {"in which": "the guest moves 3.15 Å", "its top over the lowest pair, eV": {"r²SCAN": 0.91, "PBEsol": 0.81, "RPBE": 0.74, "optB86b-vdW": 0.76}}, "directions": "That barrier is for travel within the (0 0 1) plane or any equivalent. No way in all three dimensions was established. A vacancy that goes further than 5.9 Å from the guest wasn't tried, and might open more directions at that barrier.", "agreement": "r²SCAN, PBEsol, RPBE and optB86b-vdW put the migration barrier from 0.78 to 0.91 eV, a spread of 14% of r²SCAN's value."}, "rates": {"about": "Each is log₁₀ of a rate in s⁻¹, as ν exp(−E/kT) with that functional's energy. ν is 2.1 THz, the frequency in a sine-shaped well of the limiting hop's r²SCAN height, length and mass. That leaves out the entropy and the number of equivalent hops, which can add two or more decades, and an error of 0.1 eV is 0.75 decades at 400 °C.", "one pair's passages over the highest saddle": {"100 °C": {"r²SCAN": 0.0, "PBEsol": 1.2, "RPBE": 1.8, "optB86b-vdW": 1.6}, "400 °C": {"r²SCAN": 5.5, "PBEsol": 6.2, "RPBE": 6.5, "optB86b-vdW": 6.4}, "800 °C": {"r²SCAN": 8.1, "PBEsol": 8.5, "RPBE": 8.7, "optB86b-vdW": 8.6}}}, "the lowest form, in r²SCAN": {"form": "The guest is on a site of Al, 0.1 Å from its centre. Empty site: Al (3.1 Å from the guest).", "guest's nearest atoms' distances, Å": {"Ti": [2.75, 2.75, 2.78, 2.78, 2.84, 2.84], "Al": [2.83, 2.83, 2.89, 2.91, 2.92]}, "guest's Bader charge, e": -2.33, "guest's Bader volume, Å³": 28.5, "guest's moment, μB": 0.02, "relaxation volume, Å³": -3.1, "atoms around the guest (x y z from it, Å)": "Ti 0.00 1.60 -2.24; Ti 0.00 1.60 2.24; Ti -1.45 -0.93 -2.18; Ti -1.45 -0.93 2.18; Al -1.47 2.42 0.00; Al 1.46 2.43 0.00; Ti 1.46 -0.94 -2.24; Ti 1.46 -0.94 2.24; Al 2.89 -0.08 0.00; Al 1.33 -2.58 0.00; Al -2.92 -0.09 0.00"}, "the highest saddle, in r²SCAN": {"on a hop in which": "the guest moves 3.15 Å", "guest's nearest atoms' distances, Å": {"Ti": [2.46, 2.47, 3.05, 3.05, 3.06, 3.06], "Al": [2.52, 2.69]}, "guest's Bader charge, e": -2.04, "guest's Bader volume, Å³": 30.3, "guest's moment, μB": 0.0, "relaxation volume, Å³": -2.6, "atoms around the guest (x y z from it, Å)": "Ti -0.91 0.53 -2.23; Ti -0.91 0.54 2.23; Al 2.19 -1.27 0.00; Al -2.32 1.35 0.00; Ti 0.58 -2.02 2.21; Ti 0.58 -2.02 -2.22; Ti 2.04 0.52 2.22; Ti 2.05 0.52 -2.22; N 0.57 -0.32 3.41; N 0.57 -0.32 -3.41"}, "path": {"about": "Energies here are r²SCAN's with the quicker settings, over form A, which is the lowest with the final ones. These hops can be repeated without end, and each round advances the guest by 2.58 Å along [2 1 0] on average.", "forms": {"A": {"energy, eV": 0.0, "form": "The guest is on a site of Al, 0.1 Å from its centre. Empty site: Al (3.1 Å from the guest)."}}, "hops": [{"from": "A", "to": "A", "in which": "the guest moves 3.15 Å", "top, eV": 0.93}, {"from": "A", "to": "A", "in which": "an atom of Al moves 2.92 Å", "top, eV": 0.85}, {"from": "A", "to": "A", "in which": "an atom of Al moves 2.68 Å", "top, eV": 0.38}]}, "run_times": ["r²SCAN relaxation of the perfect supercell, in our DFT code (128 atoms): 70 s on 16 vCPUs (AMD EPYC).", "r²SCAN single points at the full cutoff, on the fine mesh with a search for lower electronic states, and on the coarse mesh, in our DFT code, 7 runs (127 to 128 atoms): 373 to 1,586 s each on 32 vCPUs (AMD EPYC, Intel Xeon).", "single points in PBEsol, RPBE, optB86b-vdW, in our DFT code, 4 runs (127 to 128 atoms): 147 to 5,049 s each on 8 vCPUs (AMD EPYC).", "relaxations of a reference crystal or molecule in each functional, in our DFT code, 10 runs (2 to 8 atoms): 4 to 39 s each on 8 vCPUs (AMD EPYC).", "a search for forms and paths with the learned potential PET-OMat-S 1.0, which only proposes structures (127 atoms): 780 s on 8 vCPUs (AMD EPYC).", "a stretch of the search for the lowest path, which is many r²SCAN relaxations and elastic bands, in our DFT code, 4 runs (127 atoms): 2,514 to 3,721 s each on 16 vCPUs (AMD EPYC, Intel Xeon).", "single points in HSE06, in our DFT code (127 atoms): 160 s on one H200.", "a search for single sites' forms with the learned potential PET-OMat-S 1.0, which only proposes structures, 2 runs (127 to 128 atoms): 93 to 326 s each on 4 vCPUs (AMD EPYC).", "r²SCAN relaxations of one site, in our DFT code, 2 runs (127 to 128 atoms): 142 to 243 s each on 8 vCPUs (AMD EPYC)."]}